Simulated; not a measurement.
{"formula": "Zr2MoO4(PO4)2", "space_group": "Pbcn", "property": "Bader charges", "method": {"name": "r²SCAN, with Bader's analysis of the density", "program": "our DFT code", "known_error": "In our tests on over 100 crystals, our DFT code's and VASP's mean charges of an element differed by 0.01 e in the median, and by about 0.3 e at most, in perchlorates, where our DFT code's match a calculation with all the electrons."}, "notes": ["Sites are numbered by element in the order of the structure's list, and are given only where an element's atoms differ by 0.05 e or more.", "A Bader charge is not an oxidation state: in a salt it's usually smaller, and in an alloy it also counts how the atoms share the space.", "Our own script averages the atoms' charges, and gives any maximum of the density on a bond between two like atoms of a non-metal or metalloid to those atoms.", "The remaining notes are on the crystal's structure and ground state.", "In a wide-gap oxide of Ti, V, Nb, Ta, Mo or W, the gap in r²SCAN is typically 0 to 15% below the measured edge of absorption, by our tests."], "structure": {"cell": {"a": 12.383, "b": 9.231, "c": 9.392}, "sites": [["Zr", "8d", 0.1301, 0.2263, 0.0473], ["Mo", "4c", 0, 0.5377, 0.25], ["P", "8d", 0.1436, 0.1164, 0.3942], ["O", "8d", 0.0284, 0.1699, 0.4173], ["O", "8d", 0.0693, 0.3514, 0.8723], ["O", "8d", 0.0935, 0.4263, 0.1609], ["O", "8d", 0.1514, 0.0457, 0.9278], ["O", "8d", 0.1762, 0.141, 0.2382], ["O", "8d", 0.2202, 0.1992, 0.493]], "relaxed_in": "r²SCAN", "starting_structure": "a calculated one from the Materials Project"}, "values": {"mean_charges_e": {"Zr": 2.81, "Mo": 2.8, "P": 3.92, "O": -1.36}, "charges_of_unlike_sites_e": {"O1": -1.52, "O2": -1.07, "O3": -1.06, "O4": -1.5, "O5": -1.49, "O6": -1.5}, "mean_basin_volumes_Å3": {"Zr": 10.2, "Mo": 11.6, "P": 2.8, "O": 17.9}}, "ground_state": {"method": "r²SCAN", "program": "our DFT code", "energy_above_hull_meV_per_atom": 0, "magnetic_order": "none"}, "notes_on_the_results": {"notes": ["The basins leave out 6% of the cell, where the density is under 0.001 electrons per bohr³."]}, "run_times": {"this_property": ["Our DFT code, r²SCAN single point with Bader charges (68 atoms, 36 k-points): 64 s on 16 vCPUs (AMD EPYC)."]}}